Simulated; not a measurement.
{"material": "amorphous Al₀.₉Be₀.₁O₀.₈₈N₀.₃₈ on GaN", "family": "amorphous insulators on GaN and silicon carbide", "design": {"channel": "GaN", "host": "Al", "guest": "Be", "share": 0.1, "nitrogen": 0.3}, "what": "one periodic stack of amorphous Al₀.₉Be₀.₁O₀.₈₈N₀.₃₈ and GaN(0001), with two interfaces", "formula": "Al56Be6Ga120H18N146O60", "method": "Quenched from the melt with the learned potential PET-MAD, and partly relaxed in r²SCAN with the channel's inner planes held. The barriers use this stack's line-up, HSE06 edges for the channel, and dielectric-dependent PBE0 edges for the vibrating glass. The channel is two mirrored halves, whose backs are capped with hydrogen and face each other across a gap.", "check_against_measurements": {"summary": "Barriers for holes were compared with 18 photoemission values from three groups, mostly of simple oxides on GaN. A change of insulator within one group's values was 0.63 eV off, against 1.03 eV for predicting no change, but among the metal oxides alone it was hardly better than predicting no change. Barriers for electrons failed the same check (1.6 eV off, no better than no change), and oxynitrides, the interface's own dipole and the other properties are unchecked.", "properties": {"barrier for holes": {"bar": "missed, with an error in a change of 0.63 eV, where 0.5 was allowed and predicting no change gives 1.03", "least_change_taken_as_resolved": "0.65 eV"}}, "failed": {"barrier for electrons": "an error in a change of 1.63 eV, against a bar of 0.50 and 1.60 for predicting no change"}}, "known_limit": "Against 12 measured cases on GaN and SiC, ten of this method's conduction edges were within about 0.8 eV, as often high as low. MgO's was about 3 eV too low, and that of an oxide of Al and Ti 1.5 eV too high. So a change in the barrier for electrons between insulators was no better than predicting none.", "caveats": ["By our own rule, a cell is partly crystallised if its cations' strongest Bragg peak is over half a perfect crystal's. Glassy ones have 0.15 to 0.4 of it, and some lie between.", "The hybrid's gaps of these glasses can miss those of real films by about 2 eV either way. Silica's is 9.9 eV against a measured 8.9 (Afanas'ev and Stesmans, 2000), and MgO's barriers on GaN are 2.3 eV for holes and 0.1 for electrons, against a measured 1.2 and 2.8 (Supardan and colleagues, 2019)."], "against_photoemission": "This very pair wasn't compared. In the check's Al₂O₃ on GaN, the insulator's conduction edge over the channel's valence edge is 0.13 eV above the median of 3 series of measurements (whose values span 0.8 eV), and the barrier for holes is within 0.1 eV of the median of 2 series of measurements (whose values span 0.8 eV). Nitrogen moves the valence edge, and this design may miss by another amount.", "quench_ps": 13.8, "partly_crystallised": false, "strongest_bragg_peak_of_the_cations": 0.372, "barriers_ev": {"electrons": 2.504, "holes": 0.026}, "r2scan_gap_at_one_k_point_ev": 0.551, "largest_force_left_ev_angstrom": 0.12, "structure_from_learned_potential": {"lattice_angstrom": [[9.567, 5.524, 0.0], [-9.567, 5.524, 0.0], [0.0, 0.0, 46.066]], "sites_fractional": [["Ga", 0.9999, 0.4974, 0.6079], ["Ga", 0.1705, 0.8364, 0.6114], ["Ga", 0.0002, 0.9962, 0.6092], ["Ga", 0.1672, 0.329, 0.6066], ["Ga", 0.3328, 0.654, 0.612], ["Ga", 0.3296, 0.1625, 0.6083], ["Ga", 0.5091, 0.498, 0.6111], ["Ga", 0.6697, 0.8302, 0.6092], ["Ga", 0.4956, 0.997, 0.6084], ["Ga", 0.6678, 0.3303, 0.6068], ["Ga", 0.8424, 0.6699, 0.61], ["Ga", 0.8307, 0.1617, 0.6063], ["N", 0.1712, 0.667, 0.5976], ["N", 0.332, 0.9977, 0.5947], ["N", 0.1648, 0.1626, 0.5941], ["N", 0.3392, 0.4951, 0.5954], ["N", 0.4981, 0.8275, 0.5981], ["N", 0.4993, 0.3288, 0.5956], ["N", 0.6722, 0.6659, 0.5954], ["N", 0.8335, 0.9962, 0.5945], ["N", 0.6641, 0.1619, 0.5941], ["N", 0.8346, 0.4994, 0.5951], ["N", 0.0059, 0.8334, 0.595], ["N", 0.999, 0.3305, 0.5947], ["Ga", 0.1682, 0.6679, 0.5536], ["Ga", 0.3324, 0.9994, 0.5525], ["Ga", 0.1662, 0.1657, 0.5521], ["Ga", 0.335, 0.5, 0.5529], ["Ga", 0.4996, 0.832, 0.5535], ["Ga", 0.4993, 0.3332, 0.5527], ["Ga", 0.6675, 0.6662, 0.553], ["Ga", 0.8336, 0.9989, 0.5523], ["Ga", 0.666, 0.1659, 0.5519], ["Ga", 0.8337, 0.5008, 0.5524], ["Ga", 0.001, 0.8334, 0.5528], ["Ga", 1.0, 0.3332, 0.552], ["N", 0.0, 0.5, 0.5388], ["N", 0.1667, 0.8333, 0.5388], ["N", 0.0, 0.0, 0.5388], ["N", 0.1667, 0.3333, 0.5388], ["N", 0.3333, 0.6667, 0.5388], ["N", 0.3333, 0.1667, 0.5388], ["N", 0.5, 0.5, 0.5388], ["N", 0.6667, 0.8333, 0.5388], ["N", 0.5, 0.0, 0.5388], ["N", 0.6667, 0.3333, 0.5388], ["N", 0.8333, 0.6667, 0.5388], ["N", 0.8333, 0.1667, 0.5388], ["Ga", 0.0, 0.5, 0.4963], ["Ga", 0.1667, 0.8333, 0.4963], ["Ga", 0.0, 0.0, 0.4963], ["Ga", 0.1667, 0.3333, 0.4963], ["Ga", 0.3333, 0.6667, 0.4963], ["Ga", 0.3333, 0.1667, 0.4963], ["Ga", 0.5, 0.5, 0.4963], ["Ga", 0.6667, 0.8333, 0.4963], ["Ga", 0.5, 0.0, 0.4963], ["Ga", 0.6667, 0.3333, 0.4963], ["Ga", 0.8333, 0.6667, 0.4963], ["Ga", 0.8333, 0.1667, 0.4963], ["N", 0.1667, 0.6667, 0.4824], ["N", 0.3333, 1.0, 0.4824], ["N", 0.1667, 0.1667, 0.4824], ["N", 0.3333, 0.5, 0.4824], ["N", 0.5, 0.8333, 0.4824], ["N", 0.5, 0.3333, 0.4824], ["N", 0.6667, 0.6667, 0.4824], ["N", 0.8333, 1.0, 0.4824], ["N", 0.6667, 0.1667, 0.4824], ["N", 0.8333, 0.5, 0.4824], ["N", 0.0, 0.8333, 0.4824], ["N", 1.0, 0.3333, 0.4824], ["Ga", 0.1667, 0.6667, 0.4399], ["Ga", 0.3333, 1.0, 0.4399], ["Ga", 0.1667, 0.1667, 0.4399], ["Ga", 0.3333, 0.5, 0.4399], ["Ga", 0.5, 0.8333, 0.4399], ["Ga", 0.5, 0.3333, 0.4399], ["Ga", 0.6667, 0.6667, 0.4399], ["Ga", 0.8333, 1.0, 0.4399], ["Ga", 0.6667, 0.1667, 0.4399], ["Ga", 0.8333, 0.5, 0.4399], ["Ga", 0.0, 0.8333, 0.4399], ["Ga", 1.0, 0.3333, 0.4399], ["N", 0.0, 0.5, 0.426], ["N", 0.1667, 0.8333, 0.426], ["N", 0.0, 0.0, 0.426], ["N", 0.1667, 0.3333, 0.426], ["N", 0.3333, 0.6667, 0.426], ["N", 0.3333, 0.1667, 0.426], ["N", 0.5, 0.5, 0.426], ["N", 0.6667, 0.8333, 0.426], ["N", 0.5, 0.0, 0.426], ["N", 0.6667, 0.3333, 0.426], ["N", 0.8333, 0.6667, 0.426], ["N", 0.8333, 0.1667, 0.426], ["Ga", 0.0, 0.5, 0.3836], ["Ga", 0.1667, 0.8333, 0.3836], ["Ga", 0.0, 0.0, 0.3836], ["Ga", 0.1667, 0.3333, 0.3836], ["Ga", 0.3333, 0.6667, 0.3836], ["Ga", 0.3333, 0.1667, 0.3836], ["Ga", 0.5, 0.5, 0.3836], ["Ga", 0.6667, 0.8333, 0.3836], ["Ga", 0.5, 0.0, 0.3836], ["Ga", 0.6667, 0.3333, 0.3836], ["Ga", 0.8333, 0.6667, 0.3836], ["Ga", 0.8333, 0.1667, 0.3836], ["N", 0.1667, 0.6667, 0.3697], ["N", 0.3333, 1.0, 0.3697], ["N", 0.1667, 0.1667, 0.3697], ["N", 0.3333, 0.5, 0.3697], ["N", 0.5, 0.8333, 0.3697], ["N", 0.5, 0.3333, 0.3697], ["N", 0.6667, 0.6667, 0.3697], ["N", 0.8333, 1.0, 0.3697], ["N", 0.6667, 0.1667, 0.3697], ["N", 0.8333, 0.5, 0.3697], ["N", 0.0, 0.8333, 0.3697], ["N", 1.0, 0.3333, 0.3697], ["H", 0.3333, 1.0, 0.3475], ["H", 0.1667, 0.1667, 0.3475], ["H", 0.3333, 0.5, 0.3475], ["H", 0.5, 0.8333, 0.3475], ["H", 0.6667, 0.6667, 0.3475], ["H", 0.6667, 0.1667, 0.3475], ["H", 0.8333, 0.5, 0.3475], ["H", 0.0, 0.8333, 0.3475], ["H", 1.0, 0.3333, 0.3475], ["Ga", 0.003, 0.5039, 0.0006], ["Ga", 0.1693, 0.8383, 0.0014], ["Ga", 0.0018, 0.0079, 0.0002], ["Ga", 0.1724, 0.3417, 0.0002], ["Ga", 0.3387, 0.6759, 0.9992], ["Ga", 0.3357, 0.172, 0.9998], ["Ga", 0.505, 0.5062, 0.0024], ["Ga", 0.6656, 0.8383, 0.999], ["Ga", 0.5024, 0.0054, 0.9988], ["Ga", 0.6653, 0.335, 0.9997], ["Ga", 0.8375, 0.6733, 0.0035], ["Ga", 0.8327, 0.1699, 0.9967], ["N", 0.1667, 0.6694, 0.0145], ["N", 0.337, 0.0057, 0.0139], ["N", 0.1698, 0.1735, 0.014], ["N", 0.3374, 0.5069, 0.0138], ["N", 0.5038, 0.842, 0.0141], ["N", 0.5015, 0.3368, 0.0144], ["N", 0.6696, 0.6738, 0.015], ["N", 0.8334, 0.0056, 0.0131], ["N", 0.6694, 0.171, 0.013], ["N", 0.8338, 0.5014, 0.0131], ["N", 0.0039, 0.8416, 0.0151], ["N", 0.0007, 0.3348, 0.0125], ["Ga", 0.167, 0.6669, 0.0565], ["Ga", 0.3345, 0.0009, 0.0563], ["Ga", 0.1672, 0.1673, 0.0564], ["Ga", 0.3335, 0.5011, 0.0564], ["Ga", 0.5007, 0.8347, 0.0562], ["Ga", 0.5001, 0.3332, 0.0567], ["Ga", 0.6668, 0.6683, 0.0571], ["Ga", 0.833, 0.0008, 0.0557], ["Ga", 0.6672, 0.1666, 0.0557], ["Ga", 0.8333, 0.4994, 0.0564], ["Ga", 0.0013, 0.8352, 0.0571], ["Ga", 0.9995, 0.3325, 0.0558], ["N", 0.0, 0.5, 0.0703], ["N", 0.1667, 0.8333, 0.0703], ["N", 0.0, 0.0, 0.0703], ["N", 0.1667, 0.3333, 0.0703], ["N", 0.3333, 0.6667, 0.0703], ["N", 0.3333, 0.1667, 0.0703], ["N", 0.5, 0.5, 0.0703], ["N", 0.6667, 0.8333, 0.0703], ["N", 0.5, 0.0, 0.0703], ["N", 0.6667, 0.3333, 0.0703], ["N", 0.8333, 0.6667, 0.0703], ["N", 0.8333, 0.1667, 0.0703], ["Ga", 0.0, 0.5, 0.1128], ["Ga", 0.1667, 0.8333, 0.1128], ["Ga", 0.0, 0.0, 0.1128], ["Ga", 0.1667, 0.3333, 0.1128], ["Ga", 0.3333, 0.6667, 0.1128], ["Ga", 0.3333, 0.1667, 0.1128], ["Ga", 0.5, 0.5, 0.1128], ["Ga", 0.6667, 0.8333, 0.1128], ["Ga", 0.5, 0.0, 0.1128], ["Ga", 0.6667, 0.3333, 0.1128], ["Ga", 0.8333, 0.6667, 0.1128], ["Ga", 0.8333, 0.1667, 0.1128], ["N", 0.1667, 0.6667, 0.1267], ["N", 0.3333, 1.0, 0.1267], ["N", 0.1667, 0.1667, 0.1267], ["N", 0.3333, 0.5, 0.1267], ["N", 0.5, 0.8333, 0.1267], ["N", 0.5, 0.3333, 0.1267], ["N", 0.6667, 0.6667, 0.1267], ["N", 0.8333, 1.0, 0.1267], ["N", 0.6667, 0.1667, 0.1267], ["N", 0.8333, 0.5, 0.1267], ["N", 0.0, 0.8333, 0.1267], ["N", 1.0, 0.3333, 0.1267], ["Ga", 0.1667, 0.6667, 0.1691], ["Ga", 0.3333, 1.0, 0.1691], ["Ga", 0.1667, 0.1667, 0.1691], ["Ga", 0.3333, 0.5, 0.1691], ["Ga", 0.5, 0.8333, 0.1691], ["Ga", 0.5, 0.3333, 0.1691], ["Ga", 0.6667, 0.6667, 0.1691], ["Ga", 0.8333, 1.0, 0.1691], ["Ga", 0.6667, 0.1667, 0.1691], ["Ga", 0.8333, 0.5, 0.1691], ["Ga", 0.0, 0.8333, 0.1691], ["Ga", 1.0, 0.3333, 0.1691], ["N", 0.0, 0.5, 0.183], ["N", 0.1667, 0.8333, 0.183], ["N", 0.0, 0.0, 0.183], ["N", 0.1667, 0.3333, 0.183], ["N", 0.3333, 0.6667, 0.183], ["N", 0.3333, 0.1667, 0.183], ["N", 0.5, 0.5, 0.183], ["N", 0.6667, 0.8333, 0.183], ["N", 0.5, 0.0, 0.183], ["N", 0.6667, 0.3333, 0.183], ["N", 0.8333, 0.6667, 0.183], ["N", 0.8333, 0.1667, 0.183], ["Ga", 0.0, 0.5, 0.2255], ["Ga", 0.1667, 0.8333, 0.2255], ["Ga", 0.0, 0.0, 0.2255], ["Ga", 0.1667, 0.3333, 0.2255], ["Ga", 0.3333, 0.6667, 0.2255], ["Ga", 0.3333, 0.1667, 0.2255], ["Ga", 0.5, 0.5, 0.2255], ["Ga", 0.6667, 0.8333, 0.2255], ["Ga", 0.5, 0.0, 0.2255], ["Ga", 0.6667, 0.3333, 0.2255], ["Ga", 0.8333, 0.6667, 0.2255], ["Ga", 0.8333, 0.1667, 0.2255], ["N", 0.1667, 0.6667, 0.2394], ["N", 0.3333, 1.0, 0.2394], ["N", 0.1667, 0.1667, 0.2394], ["N", 0.3333, 0.5, 0.2394], ["N", 0.5, 0.8333, 0.2394], ["N", 0.5, 0.3333, 0.2394], ["N", 0.6667, 0.6667, 0.2394], ["N", 0.8333, 1.0, 0.2394], ["N", 0.6667, 0.1667, 0.2394], ["N", 0.8333, 0.5, 0.2394], ["N", 0.0, 0.8333, 0.2394], ["N", 1.0, 0.3333, 0.2394], ["H", 0.3333, 1.0, 0.2616], ["H", 0.1667, 0.1667, 0.2616], ["H", 0.3333, 0.5, 0.2616], ["H", 0.5, 0.8333, 0.2616], ["H", 0.6667, 0.6667, 0.2616], ["H", 0.6667, 0.1667, 0.2616], ["H", 0.8333, 0.5, 0.2616], ["H", 0.0, 0.8333, 0.2616], ["H", 1.0, 0.3333, 0.2616], ["Be", 0.1183, 0.329, 0.7693], ["O", 0.1795, 0.6941, 0.9092], ["N", 0.9101, 0.4374, 0.7428], ["Al", 0.1385, 0.8238, 0.8954], ["O", 0.5604, 0.9313, 0.8084], ["O", 0.6477, 0.1264, 0.699], ["N", 0.43, 0.5405, 0.7015], ["Al", 0.8746, 0.78, 0.728], ["O", 0.4679, 0.2149, 0.6872], ["N", 0.8753, 0.3677, 0.8524], ["Al", 0.8817, 0.0101, 0.8702], ["O", 0.7843, 0.12, 0.6462], ["O", 0.0244, 0.5104, 0.959], ["O", 0.8083, 0.3393, 0.9149], ["Al", 0.7673, 0.4284, 0.8299], ["Al", 0.9777, 0.7797, 0.8411], ["Al", 0.0755, 0.5613, 0.7235], ["N", 0.3812, 0.581, 0.9091], ["Al", 0.7253, 0.3126, 0.881], ["Al", 0.7042, 0.0251, 0.7201], ["Al", 0.2197, 0.2398, 0.8712], ["O", 0.601, 0.2468, 0.7458], ["N", 0.0036, 0.0132, 0.9579], ["Be", 0.8412, 0.5187, 0.7209], ["Al", 0.9418, 0.3535, 0.937], ["Al", 0.3295, 0.0079, 0.9461], ["N", 0.5449, 0.5118, 0.6522], ["Al", 0.3442, 0.5628, 0.84], ["Al", 0.5065, 0.1406, 0.7168], ["Al", 0.5323, 0.5571, 0.8963], ["O", 0.0623, 0.346, 0.8017], ["Be", 0.4225, 0.5441, 0.6679], ["O", 0.1982, 0.0285, 0.7523], ["O", 0.4025, 0.5957, 0.8042], ["N", 0.8663, 0.8392, 0.8601], ["O", 0.7285, 0.7245, 0.7029], ["N", 0.0342, 0.1872, 0.8594], ["O", 0.9873, 0.8129, 0.9113], ["Al", 0.056, 0.1946, 0.8181], ["Al", 0.6552, 0.155, 0.6616], ["O", 0.6384, 0.3157, 0.9589], ["O", 0.7349, 0.4631, 0.6931], ["Al", 0.4156, 0.1018, 0.8818], ["O", 0.2616, 0.4456, 0.7586], ["N", 0.1018, 0.4166, 0.7022], ["O", 0.2812, 0.8557, 0.8055], ["N", 0.6644, 0.8281, 0.9572], ["Al", 0.7153, 0.6947, 0.8387], ["N", 0.7521, 0.0991, 0.7559], ["O", 0.6991, 0.6834, 0.9107], ["Al", 0.1709, 0.1704, 0.9454], ["O", 0.9983, 0.4839, 0.6489], ["N", 0.9958, 0.001, 0.6508], ["Al", 0.88, 0.5294, 0.7722], ["Be", 0.1791, 0.8983, 0.729], ["O", 0.1837, 0.3325, 0.959], ["Al", 0.0685, 0.0459, 0.7323], ["O", 0.1385, 0.1756, 0.7], ["O", 0.8972, 0.0479, 0.8058], ["Be", 0.8826, 0.0707, 0.7597], ["N", 0.395, 0.742, 0.8567], ["O", 0.2094, 0.2494, 0.91], ["N", 0.7421, 0.3737, 0.7917], ["Al", 0.5402, 0.9083, 0.8716], ["N", 0.6968, 0.7894, 0.8074], ["N", 0.3501, 0.9614, 0.7108], ["N", 0.1613, 0.5091, 0.8539], ["O", 0.0704, 0.3871, 0.9098], ["O", 0.5411, 0.8923, 0.9088], ["Al", 0.2773, 0.4983, 0.7216], ["O", 0.023, 0.5936, 0.7994], ["Al", 0.0202, 0.2335, 0.7127], ["Al", 0.1376, 0.4569, 0.664], ["Al", 0.0039, 0.8464, 0.9486], ["O", 0.5756, 0.174, 0.9016], ["O", 0.0039, 0.8335, 0.8028], ["Al", 0.7687, 0.2703, 0.7583], ["O", 0.5182, 0.417, 0.8079], ["O", 0.6266, 0.3516, 0.8555], ["O", 0.3521, 0.1971, 0.8633], ["Al", 0.2376, 0.4169, 0.924], ["Al", 0.4793, 0.3776, 0.8455], ["N", 0.1655, 0.8427, 0.9595], ["Al", 0.3016, 0.8379, 0.843], ["Al", 0.7217, 0.9613, 0.8193], ["N", 0.8209, 0.1694, 0.9537], ["O", 0.2949, 0.1472, 0.6485], ["O", 0.1264, 0.7587, 0.75], ["O", 0.858, 0.9702, 0.9072], ["Al", 0.6884, 0.6765, 0.9487], ["O", 0.679, 0.3206, 0.6477], ["O", 0.701, 0.8307, 0.6504], ["N", 0.0408, 0.8884, 0.7078], ["O", 0.3113, 0.5857, 0.651], ["Al", 0.8269, 0.9999, 0.943], ["Al", 0.2675, 0.6334, 0.8853], ["Al", 0.1752, 0.6812, 0.9479], ["O", 0.326, 0.3985, 0.8522], ["O", 0.5679, 0.5726, 0.8584], ["Al", 0.4852, 0.7638, 0.9353], ["Al", 0.0387, 0.4701, 0.823], ["Al", 0.2883, 0.1541, 0.7787], ["O", 0.5638, 0.8488, 0.7146], ["O", 0.446, 0.9949, 0.8585], ["Al", 0.4464, 0.9688, 0.7887], ["N", 0.8691, 0.6829, 0.6516], ["Be", 0.8485, 0.8107, 0.8967], ["Al", 0.3433, 0.0262, 0.6704], ["Al", 0.5556, 0.3087, 0.78], ["O", 0.8582, 0.073, 0.6982], ["O", 0.506, 0.3975, 0.9094], ["O", 0.8196, 0.6099, 0.8334], ["O", 0.442, 0.8465, 0.763], ["Al", 0.579, 0.3796, 0.6723], ["Al", 0.8364, 0.0025, 0.6626], ["Al", 0.1203, 0.7772, 0.7871], ["O", 0.5388, 0.646, 0.758], ["N", 0.8832, 0.9172, 0.7518], ["N", 0.135, 0.8034, 0.8573], ["O", 0.8479, 0.702, 0.9631], ["Al", 0.8875, 0.5382, 0.6686], ["O", 0.1431, 0.3092, 0.6474], ["O", 0.263, 0.6539, 0.7234], ["O", 0.2881, 0.9888, 0.9081], ["N", 0.038, 0.1911, 0.75], ["O", 0.4861, 0.0304, 0.6484], ["O", 0.1939, 0.1786, 0.8057], ["N", 0.3361, 0.6959, 0.9598], ["O", 0.4333, 0.1237, 0.7902], ["Al", 0.6564, 0.1828, 0.9377], ["O", 0.8284, 0.6198, 0.7467], ["Al", 0.8761, 0.8784, 0.7897], ["Al", 0.4222, 0.4772, 0.7776], ["Al", 0.5033, 0.3459, 0.9447], ["Al", 0.0196, 0.3494, 0.8711], ["Al", 0.5669, 0.6864, 0.7202], ["Al", 0.7061, 0.6787, 0.6651], ["Al", 0.154, 0.1644, 0.6628], ["Al", 0.0224, 0.8533, 0.6687], ["O", 0.5472, 0.512, 0.9623], ["O", 0.4116, 0.3191, 0.7624], ["O", 0.7185, 0.9943, 0.8571], ["N", 0.336, 0.1772, 0.9574], ["O", 0.498, 0.0355, 0.9574], ["O", 0.1831, 0.8746, 0.6524], ["Al", 0.3923, 0.8292, 0.7258], ["O", 0.9873, 0.6124, 0.6994], ["Al", 0.5267, 0.7586, 0.786]]}, "structure_after_r2scan": {"lattice_angstrom": [[9.567, 5.524, 0.0], [-9.567, 5.524, 0.0], [0.0, 0.0, 46.066]], "sites_fractional": [["Ga", 0.9974, 0.4962, 0.6082], ["Ga", 0.1683, 0.8355, 0.6115], ["Ga", 0.9981, 0.9956, 0.6095], ["Ga", 0.1657, 0.3282, 0.607], ["Ga", 0.3301, 0.6527, 0.6122], ["Ga", 0.3274, 0.1613, 0.6087], ["Ga", 0.5073, 0.4972, 0.611], ["Ga", 0.6679, 0.8293, 0.6093], ["Ga", 0.4937, 0.9963, 0.6086], ["Ga", 0.6657, 0.3292, 0.6072], ["Ga", 0.8401, 0.6691, 0.6102], ["Ga", 0.8287, 0.1608, 0.6068], ["N", 0.1688, 0.6659, 0.5975], ["N", 0.3302, 0.9969, 0.5947], ["N", 0.1633, 0.1621, 0.5941], ["N", 0.3371, 0.4943, 0.5953], ["N", 0.4961, 0.8265, 0.598], ["N", 0.4974, 0.3274, 0.5955], ["N", 0.6705, 0.6655, 0.5952], ["N", 0.8315, 0.9958, 0.5944], ["N", 0.6626, 0.1613, 0.5941], ["N", 0.8325, 0.4984, 0.5951], ["N", 0.0041, 0.8329, 0.595], ["N", 0.9973, 0.3296, 0.5948], ["Ga", 0.168, 0.6679, 0.5539], ["Ga", 0.3322, 0.9994, 0.5527], ["Ga", 0.166, 0.1657, 0.5523], ["Ga", 0.3348, 0.4998, 0.5531], ["Ga", 0.4994, 0.8319, 0.5538], ["Ga", 0.499, 0.3329, 0.553], ["Ga", 0.6674, 0.6663, 0.5532], ["Ga", 0.8335, 0.999, 0.5525], ["Ga", 0.6658, 0.166, 0.5521], ["Ga", 0.8334, 0.5007, 0.5527], ["Ga", 0.0009, 0.8334, 0.5531], ["Ga", 0.9997, 0.333, 0.5523], ["N", 0.0, 0.5, 0.5388], ["N", 0.1667, 0.8333, 0.5388], ["N", 0.0, 0.0, 0.5388], ["N", 0.1667, 0.3333, 0.5388], ["N", 0.3333, 0.6667, 0.5388], ["N", 0.3333, 0.1667, 0.5388], ["N", 0.5, 0.5, 0.5388], ["N", 0.6667, 0.8333, 0.5388], ["N", 0.5, 0.0, 0.5388], ["N", 0.6667, 0.3333, 0.5388], ["N", 0.8333, 0.6667, 0.5388], ["N", 0.8333, 0.1667, 0.5388], ["Ga", 0.0, 0.5, 0.4963], ["Ga", 0.1667, 0.8333, 0.4963], ["Ga", 0.0, 0.0, 0.4963], ["Ga", 0.1667, 0.3333, 0.4963], ["Ga", 0.3333, 0.6667, 0.4963], ["Ga", 0.3333, 0.1667, 0.4963], ["Ga", 0.5, 0.5, 0.4963], ["Ga", 0.6667, 0.8333, 0.4963], ["Ga", 0.5, 0.0, 0.4963], ["Ga", 0.6667, 0.3333, 0.4963], ["Ga", 0.8333, 0.6667, 0.4963], ["Ga", 0.8333, 0.1667, 0.4963], ["N", 0.1667, 0.6667, 0.4824], ["N", 0.3333, 1.0, 0.4824], ["N", 0.1667, 0.1667, 0.4824], ["N", 0.3333, 0.5, 0.4824], ["N", 0.5, 0.8333, 0.4824], ["N", 0.5, 0.3333, 0.4824], ["N", 0.6667, 0.6667, 0.4824], ["N", 0.8333, 1.0, 0.4824], ["N", 0.6667, 0.1667, 0.4824], ["N", 0.8333, 0.5, 0.4824], ["N", 0.0, 0.8333, 0.4824], ["N", 1.0, 0.3333, 0.4824], ["Ga", 0.1667, 0.6667, 0.4399], ["Ga", 0.3333, 1.0, 0.4399], ["Ga", 0.1667, 0.1667, 0.4399], ["Ga", 0.3333, 0.5, 0.4399], ["Ga", 0.5, 0.8333, 0.4399], ["Ga", 0.5, 0.3333, 0.4399], ["Ga", 0.6667, 0.6667, 0.4399], ["Ga", 0.8333, 1.0, 0.4399], ["Ga", 0.6667, 0.1667, 0.4399], ["Ga", 0.8333, 0.5, 0.4399], ["Ga", 0.0, 0.8333, 0.4399], ["Ga", 1.0, 0.3333, 0.4399], ["N", 0.0, 0.5, 0.426], ["N", 0.1667, 0.8333, 0.426], ["N", 0.0, 0.0, 0.426], ["N", 0.1667, 0.3333, 0.426], ["N", 0.3333, 0.6667, 0.426], ["N", 0.3333, 0.1667, 0.426], ["N", 0.5, 0.5, 0.426], ["N", 0.6667, 0.8333, 0.426], ["N", 0.5, 0.0, 0.426], ["N", 0.6667, 0.3333, 0.426], ["N", 0.8333, 0.6667, 0.426], ["N", 0.8333, 0.1667, 0.426], ["Ga", 0.0, 0.5, 0.3836], ["Ga", 0.1667, 0.8333, 0.3836], ["Ga", 0.0, 0.0, 0.3836], ["Ga", 0.1667, 0.3333, 0.3836], ["Ga", 0.3333, 0.6667, 0.3836], ["Ga", 0.3333, 0.1667, 0.3836], ["Ga", 0.5, 0.5, 0.3836], ["Ga", 0.6667, 0.8333, 0.3836], ["Ga", 0.5, 0.0, 0.3836], ["Ga", 0.6667, 0.3333, 0.3836], ["Ga", 0.8333, 0.6667, 0.3836], ["Ga", 0.8333, 0.1667, 0.3836], ["N", 0.1667, 0.6667, 0.3697], ["N", 0.3333, 1.0, 0.3697], ["N", 0.1667, 0.1667, 0.3697], ["N", 0.3333, 0.5, 0.3697], ["N", 0.5, 0.8333, 0.3697], ["N", 0.5, 0.3333, 0.3697], ["N", 0.6667, 0.6667, 0.3697], ["N", 0.8333, 1.0, 0.3697], ["N", 0.6667, 0.1667, 0.3697], ["N", 0.8333, 0.5, 0.3697], ["N", 0.0, 0.8333, 0.3697], ["N", 1.0, 0.3333, 0.3697], ["H", 0.3333, 1.0, 0.3475], ["H", 0.1667, 0.1667, 0.3475], ["H", 0.3333, 0.5, 0.3475], ["H", 0.5, 0.8333, 0.3475], ["H", 0.6667, 0.6667, 0.3475], ["H", 0.6667, 0.1667, 0.3475], ["H", 0.8333, 0.5, 0.3475], ["H", 0.0, 0.8333, 0.3475], ["H", 1.0, 0.3333, 0.3475], ["Ga", 0.002, 0.5022, 0.0004], ["Ga", 0.1679, 0.8365, 0.0012], ["Ga", 0.0004, 0.0064, 0.9999], ["Ga", 0.1717, 0.3405, 0.9999], ["Ga", 0.3376, 0.6754, 0.9989], ["Ga", 0.3339, 0.17, 0.9996], ["Ga", 0.504, 0.5047, 0.0024], ["Ga", 0.6638, 0.8363, 0.9987], ["Ga", 0.5011, 0.0042, 0.9986], ["Ga", 0.6639, 0.3334, 0.9995], ["Ga", 0.8362, 0.672, 0.0033], ["Ga", 0.8312, 0.1681, 0.9966], ["N", 0.1654, 0.6679, 0.0145], ["N", 0.3359, 0.0042, 0.0139], ["N", 0.1685, 0.1722, 0.0139], ["N", 0.3366, 0.5058, 0.0136], ["N", 0.503, 0.8413, 0.0141], ["N", 0.5003, 0.335, 0.0144], ["N", 0.6687, 0.6724, 0.0151], ["N", 0.8322, 0.0039, 0.013], ["N", 0.6683, 0.1698, 0.013], ["N", 0.8328, 0.5002, 0.013], ["N", 0.0027, 0.8402, 0.015], ["N", 0.0001, 0.3335, 0.0125], ["Ga", 0.1669, 0.6669, 0.0564], ["Ga", 0.3344, 0.0008, 0.0562], ["Ga", 0.1671, 0.1673, 0.0562], ["Ga", 0.3334, 0.501, 0.0562], ["Ga", 0.5007, 0.8348, 0.056], ["Ga", 0.4999, 0.333, 0.0565], ["Ga", 0.6667, 0.6683, 0.0569], ["Ga", 0.8327, 0.0006, 0.0555], ["Ga", 0.667, 0.1664, 0.0556], ["Ga", 0.8331, 0.4993, 0.0562], ["Ga", 0.0012, 0.8352, 0.0569], ["Ga", 0.9994, 0.3323, 0.0556], ["N", 0.0, 0.5, 0.0703], ["N", 0.1667, 0.8333, 0.0703], ["N", 0.0, 0.0, 0.0703], ["N", 0.1667, 0.3333, 0.0703], ["N", 0.3333, 0.6667, 0.0703], ["N", 0.3333, 0.1667, 0.0703], ["N", 0.5, 0.5, 0.0703], ["N", 0.6667, 0.8333, 0.0703], ["N", 0.5, 0.0, 0.0703], ["N", 0.6667, 0.3333, 0.0703], ["N", 0.8333, 0.6667, 0.0703], ["N", 0.8333, 0.1667, 0.0703], ["Ga", 0.0, 0.5, 0.1128], ["Ga", 0.1667, 0.8333, 0.1128], ["Ga", 0.0, 0.0, 0.1128], ["Ga", 0.1667, 0.3333, 0.1128], ["Ga", 0.3333, 0.6667, 0.1128], ["Ga", 0.3333, 0.1667, 0.1128], ["Ga", 0.5, 0.5, 0.1128], ["Ga", 0.6667, 0.8333, 0.1128], ["Ga", 0.5, 0.0, 0.1128], ["Ga", 0.6667, 0.3333, 0.1128], ["Ga", 0.8333, 0.6667, 0.1128], ["Ga", 0.8333, 0.1667, 0.1128], ["N", 0.1667, 0.6667, 0.1267], ["N", 0.3333, 1.0, 0.1267], ["N", 0.1667, 0.1667, 0.1267], ["N", 0.3333, 0.5, 0.1267], ["N", 0.5, 0.8333, 0.1267], ["N", 0.5, 0.3333, 0.1267], ["N", 0.6667, 0.6667, 0.1267], ["N", 0.8333, 1.0, 0.1267], ["N", 0.6667, 0.1667, 0.1267], ["N", 0.8333, 0.5, 0.1267], ["N", 0.0, 0.8333, 0.1267], ["N", 1.0, 0.3333, 0.1267], ["Ga", 0.1667, 0.6667, 0.1691], ["Ga", 0.3333, 1.0, 0.1691], ["Ga", 0.1667, 0.1667, 0.1691], ["Ga", 0.3333, 0.5, 0.1691], ["Ga", 0.5, 0.8333, 0.1691], ["Ga", 0.5, 0.3333, 0.1691], ["Ga", 0.6667, 0.6667, 0.1691], ["Ga", 0.8333, 1.0, 0.1691], ["Ga", 0.6667, 0.1667, 0.1691], ["Ga", 0.8333, 0.5, 0.1691], ["Ga", 0.0, 0.8333, 0.1691], ["Ga", 1.0, 0.3333, 0.1691], ["N", 0.0, 0.5, 0.183], ["N", 0.1667, 0.8333, 0.183], ["N", 0.0, 0.0, 0.183], ["N", 0.1667, 0.3333, 0.183], ["N", 0.3333, 0.6667, 0.183], ["N", 0.3333, 0.1667, 0.183], ["N", 0.5, 0.5, 0.183], ["N", 0.6667, 0.8333, 0.183], ["N", 0.5, 0.0, 0.183], ["N", 0.6667, 0.3333, 0.183], ["N", 0.8333, 0.6667, 0.183], ["N", 0.8333, 0.1667, 0.183], ["Ga", 0.0, 0.5, 0.2255], ["Ga", 0.1667, 0.8333, 0.2255], ["Ga", 0.0, 0.0, 0.2255], ["Ga", 0.1667, 0.3333, 0.2255], ["Ga", 0.3333, 0.6667, 0.2255], ["Ga", 0.3333, 0.1667, 0.2255], ["Ga", 0.5, 0.5, 0.2255], ["Ga", 0.6667, 0.8333, 0.2255], ["Ga", 0.5, 0.0, 0.2255], ["Ga", 0.6667, 0.3333, 0.2255], ["Ga", 0.8333, 0.6667, 0.2255], ["Ga", 0.8333, 0.1667, 0.2255], ["N", 0.1667, 0.6667, 0.2394], ["N", 0.3333, 1.0, 0.2394], ["N", 0.1667, 0.1667, 0.2394], ["N", 0.3333, 0.5, 0.2394], ["N", 0.5, 0.8333, 0.2394], ["N", 0.5, 0.3333, 0.2394], ["N", 0.6667, 0.6667, 0.2394], ["N", 0.8333, 1.0, 0.2394], ["N", 0.6667, 0.1667, 0.2394], ["N", 0.8333, 0.5, 0.2394], ["N", 0.0, 0.8333, 0.2394], ["N", 1.0, 0.3333, 0.2394], ["H", 0.3333, 1.0, 0.2616], ["H", 0.1667, 0.1667, 0.2616], ["H", 0.3333, 0.5, 0.2616], ["H", 0.5, 0.8333, 0.2616], ["H", 0.6667, 0.6667, 0.2616], ["H", 0.6667, 0.1667, 0.2616], ["H", 0.8333, 0.5, 0.2616], ["H", 0.0, 0.8333, 0.2616], ["H", 1.0, 0.3333, 0.2616], ["Be", 0.1109, 0.3252, 0.769], ["O", 0.1739, 0.6893, 0.9091], ["N", 0.9038, 0.4318, 0.7426], ["Al", 0.1346, 0.8196, 0.8951], ["O", 0.5531, 0.9225, 0.8083], ["O", 0.6416, 0.1234, 0.6992], ["N", 0.4254, 0.5355, 0.701], ["Al", 0.8683, 0.7755, 0.7284], ["O", 0.4631, 0.2115, 0.6872], ["N", 0.8679, 0.3608, 0.8523], ["Al", 0.8769, 0.0044, 0.8696], ["O", 0.7785, 0.1169, 0.6463], ["O", 0.0213, 0.5071, 0.959], ["O", 0.8039, 0.3329, 0.9147], ["Al", 0.76, 0.4217, 0.8297], ["Al", 0.9733, 0.7738, 0.8407], ["Al", 0.0708, 0.5587, 0.724], ["N", 0.3775, 0.5784, 0.9092], ["Al", 0.7207, 0.3071, 0.8806], ["Al", 0.6974, 0.0214, 0.7204], ["Al", 0.214, 0.2346, 0.8705], ["O", 0.5943, 0.2441, 0.7457], ["N", 0.0007, 0.0104, 0.9577], ["Be", 0.8359, 0.5146, 0.7211], ["Al", 0.9387, 0.3504, 0.9366], ["Al", 0.3273, 0.0044, 0.9457], ["N", 0.5406, 0.5098, 0.6519], ["Al", 0.3331, 0.5563, 0.8394], ["Al", 0.4997, 0.1367, 0.7171], ["Al", 0.5279, 0.5532, 0.8961], ["O", 0.0553, 0.3395, 0.8016], ["Be", 0.4172, 0.5404, 0.6677], ["O", 0.1925, 0.0227, 0.7522], ["O", 0.3945, 0.5889, 0.804], ["N", 0.8623, 0.8339, 0.8598], ["O", 0.7229, 0.7223, 0.7028], ["N", 0.0289, 0.1821, 0.8591], ["O", 0.9838, 0.8089, 0.9111], ["Al", 0.0488, 0.1872, 0.8174], ["Al", 0.6507, 0.1538, 0.6622], ["O", 0.6359, 0.3126, 0.9589], ["O", 0.729, 0.4625, 0.6931], ["Al", 0.4114, 0.0972, 0.8814], ["O", 0.2547, 0.4412, 0.7581], ["N", 0.0956, 0.4116, 0.7024], ["O", 0.2758, 0.8488, 0.8052], ["N", 0.6611, 0.8243, 0.9571], ["Al", 0.7111, 0.6885, 0.8384], ["N", 0.7448, 0.0941, 0.756], ["O", 0.6955, 0.6791, 0.9107], ["Al", 0.1683, 0.167, 0.9449], ["O", 0.9936, 0.4816, 0.6488], ["N", 0.9909, 0.9986, 0.6508], ["Al", 0.8731, 0.5228, 0.7723], ["Be", 0.1735, 0.8933, 0.729], ["O", 0.1828, 0.3297, 0.9589], ["Al", 0.0612, 0.0403, 0.7329], ["O", 0.1323, 0.1708, 0.7003], ["O", 0.8901, 0.04, 0.8056], ["Be", 0.8759, 0.0667, 0.7602], ["N", 0.3887, 0.7359, 0.8566], ["O", 0.204, 0.2438, 0.9096], ["N", 0.7355, 0.367, 0.7917], ["Al", 0.535, 0.9018, 0.8713], ["N", 0.6902, 0.7809, 0.807], ["N", 0.3445, 0.9575, 0.7104], ["N", 0.1535, 0.5033, 0.8538], ["O", 0.0668, 0.3828, 0.9096], ["O", 0.5388, 0.8899, 0.9087], ["Al", 0.2724, 0.4943, 0.7213], ["O", 0.0177, 0.5869, 0.7992], ["Al", 0.0147, 0.229, 0.7134], ["Al", 0.1322, 0.4541, 0.6646], ["Al", 0.0012, 0.8437, 0.9483], ["O", 0.5698, 0.1711, 0.9019], ["O", 0.9983, 0.8262, 0.8023], ["Al", 0.7611, 0.2648, 0.7582], ["O", 0.5121, 0.4115, 0.8079], ["O", 0.6198, 0.3439, 0.8555], ["O", 0.3465, 0.1919, 0.8633], ["Al", 0.2342, 0.4121, 0.9234], ["Al", 0.4743, 0.3734, 0.8454], ["N", 0.1627, 0.84, 0.9594], ["Al", 0.2973, 0.8334, 0.8427], ["Al", 0.7148, 0.9525, 0.819], ["N", 0.8183, 0.1662, 0.9537], ["O", 0.2889, 0.1439, 0.6485], ["O", 0.1231, 0.7522, 0.7495], ["O", 0.8544, 0.9658, 0.9068], ["Al", 0.6852, 0.6729, 0.9484], ["O", 0.6745, 0.3189, 0.6479], ["O", 0.6974, 0.8282, 0.6501], ["N", 0.0349, 0.8841, 0.7079], ["O", 0.3055, 0.5824, 0.6506], ["Al", 0.8226, 0.9957, 0.9424], ["Al", 0.2604, 0.6271, 0.8848], ["Al", 0.1718, 0.6779, 0.9475], ["O", 0.3221, 0.3958, 0.8526], ["O", 0.5675, 0.5658, 0.8588], ["Al", 0.4804, 0.7591, 0.9346], ["Al", 0.0305, 0.4622, 0.8229], ["Al", 0.2818, 0.1475, 0.7788], ["O", 0.5578, 0.8455, 0.7141], ["O", 0.4426, 0.9904, 0.8583], ["Al", 0.4412, 0.9625, 0.7886], ["N", 0.865, 0.681, 0.6515], ["Be", 0.8448, 0.8054, 0.8962], ["Al", 0.3383, 0.0227, 0.6708], ["Al", 0.5491, 0.3036, 0.7801], ["O", 0.8521, 0.0704, 0.6984], ["O", 0.5015, 0.3947, 0.9098], ["O", 0.8156, 0.6036, 0.8337], ["O", 0.4353, 0.8411, 0.7626], ["Al", 0.5725, 0.3778, 0.673], ["Al", 0.831, 0.9996, 0.6632], ["Al", 0.1153, 0.7703, 0.7866], ["O", 0.5314, 0.6407, 0.7576], ["N", 0.8774, 0.9128, 0.7518], ["N", 0.1321, 0.8023, 0.8571], ["O", 0.8453, 0.7007, 0.9631], ["Al", 0.8817, 0.5352, 0.669], ["O", 0.1399, 0.3073, 0.6474], ["O", 0.2586, 0.6502, 0.722], ["O", 0.2846, 0.9843, 0.908], ["N", 0.0319, 0.1853, 0.7504], ["O", 0.4824, 0.0302, 0.6481], ["O", 0.1883, 0.172, 0.806], ["N", 0.3339, 0.6967, 0.9597], ["O", 0.4277, 0.1174, 0.7898], ["Al", 0.6534, 0.1801, 0.9374], ["O", 0.8231, 0.615, 0.7467], ["Al", 0.8694, 0.8705, 0.7895], ["Al", 0.4147, 0.4715, 0.7773], ["Al", 0.5009, 0.3427, 0.9447], ["Al", 0.0124, 0.343, 0.8708], ["Al", 0.5606, 0.6827, 0.7201], ["Al", 0.7011, 0.6761, 0.6655], ["Al", 0.1492, 0.1622, 0.6634], ["Al", 0.0178, 0.8505, 0.6691], ["O", 0.5463, 0.5089, 0.9626], ["O", 0.4039, 0.313, 0.7625], ["O", 0.7128, 0.9866, 0.8569], ["N", 0.3335, 0.1738, 0.9573], ["O", 0.4957, 0.0339, 0.9576], ["O", 0.1785, 0.8725, 0.652], ["Al", 0.386, 0.825, 0.7256], ["O", 0.9823, 0.6073, 0.6994], ["Al", 0.5201, 0.7523, 0.7859]]}, "definitions": "The barrier for holes is the channel's valence edge less the insulator's, and that for electrons is the insulator's conduction edge less the channel's. By our own rule, the glass's valence edge passes over one filled level for every 20 anions, which in oxides usually puts it 0.2 to 0.7 eV under the highest, and with nitrogen can put it further. Its conduction edge passes over up to as many empty levels that are spread over fewer than ten atoms.", "run_times": ["r²SCAN and HSE06 on the channel's crystal (4 atoms): 11 s on 16 vCPUs (Intel Xeon).", "melt, quench and vibrations of the glass with PET-MAD, 6 runs (131 atoms): 2,714 to 2,828 s each on 4 vCPUs (AMD EPYC).", "r²SCAN relaxation of the glass in the DFT code, 6 runs (131 atoms): 137 to 775 s each on 16 vCPUs (Intel Xeon).", "levels of the glass in the DFT code, once with HSE06 and twice with dielectric-dependent PBE0, 6 runs (131 atoms): 195 to 457 s each on 16 vCPUs (Intel Xeon).", "melt and quench of the insulator on the channel with PET-MAD, 10 runs (316 atoms): 913 to 2,798 s each on 16 vCPUs (AMD EPYC, Intel Xeon).", "r²SCAN relaxation of the stack in the DFT code, 10 runs (406 atoms): 286 to 985 s each on 16 vCPUs (Intel Xeon)."]}